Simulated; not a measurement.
{"formula": "Y4ScIn2", "space_group": "R-3m", "property": "magnetic ground state among collinear orders", "method": {"name": "r²SCAN", "program": "dft", "known_error": "On metals with no moment on V to Ni or in an f shell in our tests, it told rightly whether a magnet has a net moment or is an antiferromagnet in 4 of 7, gave moments to 7 of 18 that have no magnetic order, and made weak magnets' moments several times too large. Its competing phases and elements may have used any of our builds. Put on one zero, their energies agreed within 0.13 meV per atom in nine of ten, but about one magnetic run in fifty ended in another state."}, "notes": ["The moments are spins alone, and a site's is that within a sphere whose radius is about 0.4 of its atom's shortest bond.", "A label such as Y1 counts that element's sites, in the structure's order.", "The polarisation is averaged over about 0.1 eV.", "r²SCAN can give a metal moments that are too large, or that the real one lacks, and can choose the wrong order."], "caution": "Some of these results are doubtful; see the notes after them.", "structure": {"cell": {"a": 5.314, "c": 24.581}, "sites": [["Y", "6c", 0, 0, 0.1336], ["Y", "6c", 0, 0, 0.3968], ["Sc", "3a", 0, 0, 0], ["In", "6c", 0, 0, 0.2648]], "relaxed_in": "r²SCAN", "starting_structure": "a calculated one from the Alexandria database"}, "values": {"magnetic_order": "ferromagnetic", "kind_of_order_is_decided_in_this_method": true, "net_moment_μB_per_formula_unit": 2.83, "magnetisation_T": 0.16, "site_moments_μB": {"Y1": 0.36, "Y2": 0.18, "Sc": 0.69, "In": -0.07}, "spin_polarisation_at_fermi_level_percent": 66, "list_of_orders": [{"order": "parallel spins", "energy_meV_per_magnetic_atom": 0}, {"order": "spins opposed in half of the Sc–Y1 pairs at 3.28 Å, 1/6 of the Y1–Y1 pairs at 3.47 Å and 1/3 of the Sc–Sc pairs at 5.31 Å (0.3 μB on only 3/4 of the Y and 0.5 μB on Sc)", "energy_meV_per_magnetic_atom": 24}, {"order": "spins opposed in none of the Sc–Y1 pairs at 3.28 Å, all of the Y1–Y1 pairs at 3.47 Å and none of the Sc–Sc pairs at 5.31 Å", "energy_meV_per_magnetic_atom": 26}]}, "ground_state": {"method": "r²SCAN", "program": "dft", "energy_above_hull_meV_per_atom": 94}, "notes_on_the_results": {"notes": ["By their coarse meshes of k-points, the list's energies can be several meV off.", "This is the lowest state found from ten collinear starts. The list's distances and energies, per magnetic atom, are from rougher runs with fewer k-points, on the structure relaxed from parallel spins. With the two compared states relaxed and with the full k-points, the best other state of short period (spins opposed in none of the Sc–Y1 pairs at 3.28 Å, all of Y1–Y1 at 3.47 Å and none of Sc–Sc at 5.31 Å) lies 24 meV per magnetic atom higher. An order that turns over less often, as with two layers up and two down, or unevenly, as with one spin in four, lies closer to parallel spins, at +17.6 meV per magnetic atom with the full k-points, but isn't counted as the best other state. The list leaves out further states, from +27 up. The atoms that count as magnetic here are half of the Y and all of the Sc."]}}